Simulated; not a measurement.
{"formula": "CsKCuCl4", "space_group": "P2_1/m", "property": "magnetic ordering temperature, exchange couplings and magnons", "method": {"name": "r²SCAN+U+rVV10 (U = 3 eV on Cu) fit to collinear orders' energies, with a classical Monte Carlo", "program": "The DFT code and UppASD 6.0.2", "known_error": "Our tests had too few crystals with such spins to give its error."}, "notes": ["These values belong to the calculated collinear order, which may well not be the real one, and another order would have others.", "The couplings are from the energies of collinear orders, with the relaxed crystal held. 17 runs were made, in cells of up to 28 atoms. The k-meshes have 12 to 24 points.", "Without a U, this fit gave KCuF₃ five times its measured temperature, so with spins on Cu its temperatures may be far too high.", "The Curie–Weiss temperature is much rougher than an ordering temperature, and can have the wrong sign where couplings compete.", "A coupling's neighbours are the number of such pairs that an atom of its first site has, on average.", "With the same couplings, quantum spins S would have mean-field and Curie–Weiss temperatures (S + 1)/S times as large as these classical ones.", "With a U the couplings and magnons may still be too strong. Classical spins order too low, which can hide that in the temperature.", "The remaining notes are on the crystal's structure and ground state.", "In our tests on five chlorides and bromides, the gap in r²SCAN with a U was up to 1.5 eV too narrow.", "r²SCAN+U+rVV10 can choose the wrong magnetic order, or give one to a crystal that really has none."], "caution": "Some of these results are doubtful; see the notes after them.", "values": {"neel_temperature_K": null, "mean_field_temperature_K": null, "curie_weiss_temperature_K": -2.5, "model_keeps_the_order": null, "magnon_bandwidth_meV": null, "mean_spins_with_what_they_induce_μB": {"Cu": 1.0}, "chief_couplings": [{"pair": "Cu–Cu", "distance_Å": 5.74, "neighbours": 2, "spins": "half opposed", "J_meV": -0.05}, {"pair": "Cu–Cu", "distance_Å": 6.47, "neighbours": 2, "spins": "half opposed", "J_meV": 0.03}, {"pair": "Cu–Cu", "distance_Å": 6.51, "neighbours": 2, "spins": "half opposed", "J_meV": 0.05}, {"pair": "Cu–Cu", "distance_Å": 7.29, "neighbours": 2, "spins": "opposed", "J_meV": -0.35}]}, "structure": {"cell": {"a": 6.035, "b": 7.29, "c": 9.31, "beta": 100.45}, "sites": [["Cs", "2e", 0.2438, 0.25, 0.4082], ["K", "2e", 0.6715, 0.25, 0.9615], ["Cu", "2e", 0.1264, 0.25, 0.7906], ["Cl", "2e", 0.1926, 0.25, 0.0363], ["Cl", "2e", 0.7979, 0.25, 0.6362], ["Cl", "4f", 0.2798, 0.5177, 0.7463]], "relaxed_in": "r²SCAN+U+rVV10 (U = 3 eV on Cu)", "starting_structure": "a calculated one from the Alexandria database"}, "ground_state": {"method": "r²SCAN+U+rVV10", "program": "dft", "energy_above_hull_meV_per_atom": 34, "magnetic_order": "antiferromagnetic"}, "notes_on_the_results": {"notes": ["They are fitted to E = −Σ J e·e over pairs of unit vectors, so a positive J favours parallel spins. There are 7 couplings, out to 9.3 Å, which take in those of longer bonds. Of the couplings, 3 are too small to tell from none, and taken as none. The fit has no separate term for one bond within that reach, at 9.21 Å, so its coupling is either missing or taken in by others. The fit misses the energies by 0.03 meV per spin, where those energies span 0.85 meV per spin. So large a misfit could hide weak couplings that matter, so the results are rough.", "All of one atom's couplings add up to: Cu +0.69 meV. In such a sum each counts as positive where it favours this order. In the model, parallel spins lie 0.67 meV per spin above this order, with the structure held.", "Cooled in UppASD, the model ends in a spiral or canted state, 0.01 meV per spin below this order. That gain is 1.6% of the cooled state's energy. In that state the Cu–Cu pairs at 5.74 Å that are parallel in this order have a mean cosine of −0.23, and the Cu–Cu pairs at 6.51 Å that are opposed in this order have a mean cosine of +0.05. The gain is under twice what the fit misses its own energies by, so it doesn't show which state is really lower.", "In a classical Monte Carlo (UppASD) the cooled state orders at 0.36 K, against 2.7 K in mean field. Since that state isn't the collinear order that was calculated, neither of its temperatures is given as a value. In two directions or three the order has next to no stiffness against a slow twist, since its couplings are weak there, or cancel. The Monte Carlo's figure then rests on what little holds the order together, and on the shape of the sample that was simulated, so it isn't given as a value. Whether and where the real crystal orders would also depend on quantum fluctuations and on the anisotropy, which is left out."]}, "run_times": {"this_property": ["r²SCAN+U+rVV10 single point, 15 runs (28 atoms, spin-polarised): from 12 s to 33 s (both of those: 12 k-points) on 16 vCPUs (Intel Xeon), summing to 5.1 min.", "r²SCAN+U+rVV10 single point, 2 runs (14 atoms, 24 k-points, spin-polarised): 20 to 28 s each on 4 vCPUs (Intel Xeon).", "UppASD, classical Heisenberg Monte Carlo temperature scan with the model's ground state (4 spins and 16 couplings per cell, supercells of some thousands of spins): 1.9 min on 16 vCPUs (AMD EPYC).", "Together these used 1.9 vCPU-hours."]}}